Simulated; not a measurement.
{"formula": "Fr2BiCuCl6", "space_group": "Fm-3m", "property": "refractive index and optical absorption", "method": {"name": "r²SCAN+rVV10 by independent particles, moved to HSE06's gap, without excitons, local fields, phonons or spin–orbit coupling", "program": "dft", "known_error": "In our tests on 54 crystals with direct gaps over 1.2 eV, it missed the refractive index measured below the gap by 3% on average, while Abbe numbers were about a quarter too high, and absorption near the edge was often only half the measured."}, "notes": ["If p, d or f levels of Bi form a band edge, spin–orbit coupling mixes them, which can brighten a weak or forbidden transition, though not one that parity forbids.", "The onsets share the error of HSE06's gap. In our tests on 56 compounds of Tl, Pb or Bi, HSE06 without spin–orbit coupling missed the measured gap by 0.5 eV on average, and was usually too wide.", "The remaining notes are on the crystal's structure and ground state.", "Nearly all the compounds of Fr from which the hull is built are copies of like elements' compounds, so a missing competing phase is likelier than usual.", "r²SCAN binds monovalent Cu in halides too weakly against divalent Cu and the metal, by 0.3 to 0.5 eV for each Cu atom in our tests against measurement. So it makes the real CuCl, CuBr and CuI unstable, and halides with less Cu too stable.", "r²SCAN+rVV10 puts Cu's and Ag's filled d levels too high, so such a compound's gap is typically 1 to 2 eV too narrow, and can close.", "With spin–orbit coupling a gap in r²SCAN+rVV10 is usually too narrow, so it needn't be nearer the real one than the gap without."], "caution": "Some of these results are doubtful; see the notes after them.", "structure": {"cell": {"a": 10.466}, "sites": [["Fr", "8c", 0.25, 0.25, 0.25], ["Bi", "4a", 0, 0, 0], ["Cu", "4b", 0.5, 0.5, 0.5], ["Cl", "24e", 0.2606, 0, 0]], "relaxed_in": "r²SCAN+rVV10", "starting_structure": "a guess, made by putting other elements into another crystal's structure, with its cell estimated from like compounds, by learned potentials and a fit to DFT's volumes"}, "values": {"refractive_index_at_long_wavelengths": 2.13, "electronic_permittivity": 4.55, "refractive_index_at_589_nm": 2.3, "abbe_number": null, "onset_of_direct_absorption_at_1_per_μm_eV": 3.15, "onset_above_band_gap_eV": 1.05, "onset_of_direct_absorption_at_10_per_μm_eV": 3.2, "direct_absorption_at_589_nm_per_μm": 0, "efficiency_of_an_ideal_solar_cell_0.5_μm_thick_by_direct_absorption_percent": 1.9}, "ground_state": {"method": "r²SCAN+rVV10", "program": "dft", "energy_above_hull_meV_per_atom": 4, "magnetic_order": "none"}, "notes_on_the_results": {"notes": ["Every transition is moved up by 1.22 eV, which makes the least direct gap 3.15 eV, as in HSE06. The band gap in HSE06 is 2.10 eV, and without phonons nothing is absorbed between the two.", "The transition across r²SCAN+rVV10's least direct gap, at L, is forbidden or nearly so: its Kane energy 2|p|²/m is under 0.01 eV. The first transition at that point whose mean Kane energy is 1 eV or more lies 1.81 eV higher. But absorption is strong just above that gap, so the transition across the least direct gap doesn't describe the edge.", "Up to 10 eV, the mean ε₂, smoothed by 0.1 eV, has peaks of 7.3 at 3.5 eV, 7.0 at 4.0 eV, 2.3 at 5.8 eV and 3.7 at 7.0 eV.", "The index rises by 0.1756 from 656 to 486 nm, for an Abbe number of 7.4, which doesn't count, since with phonons the crystal would absorb some of that light across its indirect gap.", "Sunlight (AM1.5G) offers 12.4 mA/cm² above the band gap of 2.10 eV, of which a film 500 nm thick on a mirror, with no reflection at its front, absorbs 1.2 by direct transitions. With only the radiative loss of a perfect absorber with that gap, a film's efficiency would be 1.9%. With so indirect a gap a real film also absorbs with a phonon's help, as silicon does, and could be far more efficient.", "Spin–orbit coupling, which is left out, narrows the least direct gap by 1.06 eV, and may move the onsets by as much. The absorption at 589 nm could then be much stronger. A solar cell's efficiency could be far from this one."]}, "run_times": {"this_property": ["HSE06 single point (10 atoms, 4×4×4 k-mesh): 19 s on 16 vCPUs (Intel Xeon).", "r²SCAN+rVV10 single point with independent-particle optics, 2 runs (10 atoms, 4×4×4 k-mesh): 21 s (1 k-point for the optics, 19 empty bands) and 88 s (52 empty bands, k·p interpolation between the k-points) on 4 vCPUs (AMD EPYC).", "Together these used 12 vCPU-minutes."]}}